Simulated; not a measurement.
{"formula": "Y2Fe2Si2C", "space_group": "C2/m", "property": "electron–phonon coupling and superconductivity", "method": {"name": "An attempt at harmonic phonons and their coupling to the electrons by linear response in r²SCAN, without spin–orbit coupling, and then at the isotropic Eliashberg equations, with an assumed μ* of 0.13, the conventional value (arXiv:cond-mat/9604124), which we take at the phonons' root mean square energy", "program": "dft", "known_error": "In our tests on 39 superconductors it gave 0.3 to 5.5 times the measured transition temperature, and typically 1.3 times, on 20 its λ was typically 1.5 times the value inferred from experiment, and a few metals that hardly superconduct, or don't, got transitions of up to 12 K."}, "notes": ["With an eighth of the points on the mesh for the Fermi surface, λ comes out within 1%. The full mesh's density of states is within 3% of the converged one. The phonons' own mesh wasn't refined. At q = (0, 0, 0.5), q = (0.5, 0.5, 0) and q = (1, 0, −0.5) in the reciprocal axes of the cell that is given, where a distortion would double the primitive cell, the phonons are merely interpolated, so an instability there could be missed.", "The remaining notes are on the crystal's structure and ground state.", "r²SCAN can give a metal moments that are too large, or that the real one lacks, and can choose the wrong order."], "caution": "Some of these results are doubtful; see the notes after them.", "values": {"electron_phonon_coupling_lambda": null, "superconducting_temperature_K": null}, "structure": {"cell": {"a": 10.711, "b": 3.938, "c": 6.812, "beta": 130.12}, "sites": [["Y", "4i", 0.4413, 0, 0.707], ["Fe", "4i", 0.2007, 0, 0.0978], ["Si", "4i", 0.1595, 0, 0.7143], ["C", "2a", 0, 0, 0]], "relaxed_in": "r²SCAN", "starting_structure": "a calculated one from the Materials Project"}, "measured": ["The measured Sommerfeld coefficient is 16.3 mJ/K² per mole of formula units, from 2 to 17 K, from the heat capacity (Susilo et al., Annual Condensed Matter and Materials Meeting, 2016).", "A measured coefficient includes the enhancement of the electrons' mass by phonons and by spin fluctuations."], "ground_state": {"method": "r²SCAN", "program": "dft", "energy_above_hull_meV_per_atom": 0, "magnetic_order": "antiferromagnetic"}, "notes_on_the_results": {"notes": ["No value is given. The ground state has moments, which a run in PBEsol didn't keep, and this calculation is of the crystal without them.", "The run's numbers follow all the same. They may be far off.", "The DFT code relaxed the crystal again in r²SCAN, where its volume is 2.5% smaller. Linear response gave its harmonic phonons and their coupling to the electrons, on a mesh that stands for a supercell 11 Å wide. The electrons' smearing of 0.4 eV, with which the phonons were calculated, can hide a weak charge-density wave. For the sums over the Fermi surface, the phonons and their coupling were interpolated onto a much denser mesh.", "Coupling: λ = 0.29, with 0.41 states per eV per atom at r²SCAN's Fermi level. The phonons that couple have a logarithmic mean of 29.2 meV and a root mean square of 36.5 meV, so λ⟨ω²⟩ = 390 meV². That product goes inversely as the mass of the atoms that move, so it weighs light atoms most, and compares the strength of scattering only between crystals of like masses. The highest phonon is 109.1 meV.", "Phonons under 28.5 meV give half of λ. By wavevector, the 32% of the zone that couples most strongly gives half. The three lowest of the 21 branches give 18%. By the atoms that move, Y gives 0.08, Fe gives 0.09, Si gives 0.10 and C gives 0.02.", "Transition: the isotropic Eliashberg equations give none down to 0.1 K with an assumed repulsion of μ* = 0.13, and 0.11 K with 0.10.", "The coupling makes the electrons 1 + λ = 1.29 times as heavy, and with that their heat capacity over the temperature is γ = 8.84 mJ/(mol K²) per formula unit. The bands alone give a plasma energy of E = 2.3 eV and a Fermi speed of v = 0.28 × 10⁶ m/s, in the mean over directions. With no isotropic transition, no gap, penetration depth or coherence length is given.", "The remaining notes are on the crystal's structure and ground state.", "In its magnetic order, a distortion shifts atoms by up to 0.02 Å, which is averaged out in the structure that is given."]}, "run_times": {"this_property": ["r²SCAN single point (7 atoms, 96 k-points): 7 s on 4 vCPUs (AMD EPYC).", "r²SCAN single point (7 atoms, 864 k-points): 7 s on 16 vCPUs (AMD EPYC).", "r²SCAN relaxation (7 atoms, 360 k-points, 6 steps): 11 s on 16 vCPUs (AMD EPYC).", "r²SCAN DFPT electron–phonon coupling with its ground state, Boltzmann resistivity and Eliashberg equations (7 atoms, 432 k-points, 16-point q-mesh, 8,192-point fine k- and q-mesh): 3.1 h on 60 vCPUs (Intel Xeon).", "Together these used 185 vCPU-hours."]}}